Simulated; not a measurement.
{"formula": "ZnGeAsP", "space_group": "Cc", "property": "self-trapping of a carrier as a small polaron", "of": {"carrier": "electron"}, "method": {"name": "r²SCAN supercell at one k-point, searched from several distortions in PBEsol, with the carrier's self-interaction avoided by taking its energy from an orbital of the distorted, neutral cell and its forces from a run with a twentieth of it", "program": "VASP 6.6.1, with our DFT code for the permittivities", "known_error": "In 34 cases in oxides and halides, of which only three were free holes, it agreed with measurement on whether a carrier traps itself."}, "notes": ["A starting distortion around a single atom was calculated for Ge and Zn, and for no other element.", "The remaining notes are on the crystal's structure and ground state.", "The gap in r²SCAN is typically 20 to 30% too narrow, by our tests."], "values": {"trapping_energy_eV": 0.0}, "structure": {"cell": {"a": 7.87, "b": 7.863, "c": 6.72, "beta": 125.5}, "sites": [["Zn", "4a", 0, 0.1345, 0], ["Ge", "4a", 0.0136, 0.3798, 0.5001], ["As", "4a", 0.1341, 0.1245, 0.7501], ["P", "4a", 0.1317, 0.3781, 0.2505]], "relaxed_in": "r²SCAN", "starting_structure": "a calculated one from the Open Quantum Materials Database"}, "ground_state": {"method": "r²SCAN", "program": "our DFT code", "energy_above_hull_meV_per_atom": 3, "magnetic_order": "none"}, "notes_on_the_results": {"notes": ["The supercell has 48 atoms, and its images lie 10.3 Å apart. In that cell, at one mean-value k-point, away from Γ, VASP relaxed three starting distortions with PBEsol, in which none bound the electron, and then the likeliest of them with r²SCAN. In r²SCAN, at that k-point, the undistorted cell's lowest empty orbital is 33% on Ge, 30% on As, 23% on P and 15% on Zn, counting only what lies within spheres about the atoms, which would miss much of it if it is s-like.", "No self-trapped electron was found. From the likeliest starting structure it spread too far to count as localised in both functionals, even when the forces that it exerts on the atoms were artificially increased. So the trapping energy is given as 0. A large polaron, wider than the cell, isn't ruled out."]}, "run_times": {"this_property": ["Our DFT code, r²SCAN single point (8 atoms, 60 k-points): 8 s on 4 vCPUs (AMD EPYC).", "Our DFT code, r²SCAN DFPT Γ-point phonons, permittivity and Born charges with their ground state (8 atoms, 128 k-points, 432-point k-mesh for the density and further k-points of its own for the field's response): 1.7 min on 16 vCPUs (AMD EPYC)."]}}